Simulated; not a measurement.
{"formula": "YAl2", "space_group": "Fd-3m", "property": "relaxed structure and ground state", "method": {"name": "r²SCAN+D3", "program": "dft", "in_general": "The crystal is relaxed with density functional theory in a plane-wave PAW code, using r²SCAN+D3, with spin. That is r²SCAN, a meta-GGA functional, with the D3(BJ) correction for dispersion forces. DFT starts from a learned potential's guess (PET-MAD or PET-OMat) where that lies near the starting structure, and from the starting structure too where the guess goes far. A few collinear magnetic orders are tried wherever a moment survives, and the relaxation keeps the starting symmetry unless such an order lowers it. All this is at 0 K, for perfectly ordered crystals, without zero-point energy, spin–orbit coupling or a Hubbard U. D3 adds an attraction between pairs of atoms, whose strength goes by their elements and their numbers of neighbours. It is used with Becke–Johnson damping and without its three-body term. D4 has one, but its pair terms differ too, since they depend on charges and have other fitted numbers. In the binding between layers, chains or molecules, that difference outweighed the triples in about half of 38 crystals that we compared. For some elements the pairs' strength can change abruptly with the number of neighbours, which put steps of up to 75 meV per atom in the energies of their measured crystals as we scaled the cells. Such steps turned up with Cr, Mn, Fe, Co, Ni, Ge, Mo, Tc, Ru, Pd, In, Sn, W, Re, Tl and Pb, though seldom with some of them."}, "values": {"volume_Å3_per_atom": 19.87, "density_g_per_cm3": 3.98, "formation_energy_eV_per_atom": -0.589, "band_gap_eV": 0.0, "magnetic_order": "none"}, "structure": {"origin_choice": 2, "cell": {"a": 7.813}, "sites": [["Y", "8a", 0.125, 0.125, 0.125], ["Al", "16d", 0.5, 0.5, 0.5]], "relaxed_in": "r²SCAN+D3", "starting_structure": "a calculated one from the Materials Project", "before_relaxation": {"space_group": "Fd-3m", "origin_choice": 2, "cell": {"a": 7.849}, "sites": [["Y", "8a", 0.125, 0.125, 0.125], ["Al", "16d", 0.5, 0.5, 0.5]]}}, "notes_on_the_results": {"notes": ["Relaxed YAl₂: space group Fd-3m, 6 atoms in the primitive cell, 19.87 Å³ per atom, 3.98 g/cm³", "Neighbours: Y has 12 Al at 3.24 Å and 4 Y at 3.38 Å. Al has 6 Al at 2.76 Å and 6 Y at 3.24 Å [icosahedron].", "Formation energy: −0.589 eV per atom, from hcp Y (space group P6_3/mmc, ferromagnetic in r²SCAN+D3, unlike the real metal; the moments lower it by about 40 meV per atom) and fcc Al (space group Fm-3m).", "Magnetism: no moments. No lower state came from starting with parallel or opposed spins.", "Band gap (r²SCAN+D3): none, so it is a metal. The density of states at the Fermi level, averaged over about 0.1 eV, is 0.60 per eV per atom."]}, "run_times": {"this_calculation": ["r²SCAN+D3 single point, 9 runs (6 atoms): from 6 s (4×4×4 k-mesh, spin-polarised) to 11 s (7×7×7 k-mesh, spin-polarised, light settings) on 4 vCPUs (Intel Xeon), summing to 77 s.", "r²SCAN+D3 single point, 3 runs (12 atoms, spin-polarised, light settings): from 8 s (256 k-points) to 14 s (216 k-points) on 16 vCPUs (Intel Xeon), summing to 35 s.", "r²SCAN+D3 relaxation (6 atoms, 7×7×7 k-mesh, 5 steps): 9 s on 4 vCPUs (Intel Xeon).", "r²SCAN+D3 single point with band energies (6 atoms, 7×7×7 k-mesh, bands at 72 k-points): 11 s on 4 vCPUs (Intel Xeon).", "s-dftd3, D3 dispersion energies at several volumes (6 atoms): 1 s on 4 vCPUs (AMD EPYC).", "Together these used 16 vCPU-minutes."]}}